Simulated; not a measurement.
{"formula": "Ca2Ni4AlSi3", "space_group": "P-4m2", "property": "Bader charges", "method": {"name": "r²SCAN, with Bader's analysis of the density", "program": "our DFT code", "known_error": "In our tests on over 100 crystals, our DFT code's and VASP's mean charges of an element differed by 0.01 e in the median, and by about 0.3 e at most, in perchlorates, where our DFT code's match a calculation with all the electrons."}, "notes": ["Sites are numbered by element in the order of the structure's list, and are given only where an element's atoms differ by 0.05 e or more.", "A Bader charge is not an oxidation state: in a salt it's usually smaller, and in an alloy it also counts how the atoms share the space.", "Our own script averages the atoms' charges, and gives any maximum of the density on a bond between two like atoms of a non-metal or metalloid to those atoms.", "Electrons between the atoms, as in an electride, count as an atom's unless the density has a maximum there."], "structure": {"cell": {"a": 3.976, "c": 9.658}, "sites": [["Ca", "2g", 0, 0.5, 0.2453], ["Ni", "1a", 0, 0, 0], ["Ni", "1b", 0.5, 0.5, 0], ["Ni", "2g", 0, 0.5, 0.6366], ["Al", "1c", 0.5, 0.5, 0.5], ["Si", "1d", 0, 0, 0.5], ["Si", "2g", 0, 0.5, 0.8786]], "relaxed_in": "r²SCAN", "starting_structure": "a calculated one from the Alexandria database"}, "values": {"mean_charges_e": {"Ca": 1.38, "Ni": -0.98, "Al": 1.65, "Si": -0.17}, "charges_of_unlike_sites_e": {"Ni1": -0.55, "Ni2": -0.55, "Ni3": -1.4, "Si1": -0.36, "Si2": -0.07}, "mean_basin_volumes_Å3": {"Ca": 12.4, "Ni": 17.1, "Al": 8.1, "Si": 17.1}}, "ground_state": {"method": "r²SCAN", "program": "our DFT code", "energy_above_hull_meV_per_atom": 36, "magnetic_order": "none"}, "run_times": {"this_property": ["Our DFT code, r²SCAN single point with Bader charges (10 atoms, 588 k-points): 76 s on 4 vCPUs (Intel Xeon)."]}}